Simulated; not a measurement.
{"formula": "CaCoNi", "space_group": "Imma", "property": "orbital make-up of the electronic states", "method": {"name": "r²SCAN, with Löwdin's projections of the states", "program": "our DFT code", "known_error": "In our tests on 61 crystals, our DFT code and VASP agreed within 0.05 eV on a centre and 1 point on a share nine times in ten, but another choice of orbitals often changes a share by 10 to 60% of itself, and typically moves a centre by 0.1 eV, or by 0.3 for an early metal's d and 0.7 for a metal's p."}, "notes": ["Our DFT code projects the states on free atoms' orbitals, made orthogonal by Löwdin's method, and our own script averages over energy, so counts and shares are approximate.", "A shell's centre is the mean energy of the middle 80% of its filled states, over all its element's atoms, and its marks are the means around their 10% and 90% points. Its count includes its share of the bonds, so a formally empty shell has one too.", "Energies are from the Fermi level, and states are counted down to −12 eV. A shell may have gaps between its marks, so its centre is a mean and needn't be a level. Weight in a distant band can pull a mark far out, and the centre too.", "Densities of states are of both spins, and are converged to about 5%, except beside narrow peaks and in dips. Those at the Fermi level are averaged over about 0.1 eV, so beside a steep edge they take in its tail.", "The rest of the states lies in shells that aren't named, such as most elements' outer s, or in no orbital, as between the atoms. Most metals' empty p shells aren't projected on, so their neighbours' counts and shares take in part of that weight.", "The empty d shell of Ca is projected on for the shares, and not for the counts.", "The d shell of Ca is wide enough to take in part of the neighbours' states, so its weight at the Fermi level can be too high.", "The remaining notes are on the crystal's structure and ground state.", "r²SCAN puts the magnetic metals Cr, Fe and Co too low in energy beside many of their compounds, so one that has been made can seem unstable, most of all where that element is among its competing phases.", "r²SCAN can give a metal moments that are too large, or that the real one lacks, and can choose the wrong order."], "values": {"filled_shells": {"Ni 3d": {"electrons_per_atom": 9.0, "centre_eV": -1.81, "lower_mark_eV": -2.9, "upper_mark_eV": -0.8}, "Co 3d": {"electrons_per_atom": 7.9, "centre_eV": -2.35, "lower_mark_eV": -3.8, "upper_mark_eV": -0.7}}, "states_at_the_fermi_level_per_eV_per_atom": 0.58, "mean_states_per_eV_per_atom_in_ranges_from_the_fermi_level": {"−1.5 to 0 eV": 1.3, "−0.3 to 0 eV": 0.75, "0 to 0.3 eV": 0.42, "0 to 1.5 eV": 0.73}, "shares_at_the_fermi_level_percent": {"Co 3d": 48, "Ni 3d": 21, "Ca 3d": 13, "the rest": 19}, "states_at_the_fermi_level_per_eV_per_atom_of_its_element": {"Ca 3d": 0.22, "Ni 3d": 0.36, "Co 3d": 0.82}}, "structure": {"cell": {"a": 5.259, "b": 4.877, "c": 7.283}, "sites": [["Ca", "4e", 0, 0.25, 0.6276], ["Ni", "4c", 0.25, 0.25, 0.25], ["Co", "4a", 0, 0, 0]], "relaxed_in": "r²SCAN", "starting_structure": "a guess, made by putting other elements into a structure that a learned potential had relaxed, and scaling its cell"}, "ground_state": {"method": "r²SCAN", "program": "our DFT code", "energy_above_hull_meV_per_atom": 106, "magnetic_order": "ferromagnetic"}, "notes_on_the_results": {"notes": ["Within 1.5 eV of the Fermi level the density of states, per eV and atom and averaged over about 0.1 eV, is highest (2.60) at the lower end of that range. Within 1.5 eV of the Fermi level it is lowest (0.32) at +0.30 eV."]}, "run_times": {"this_property": ["Our DFT code, r²SCAN single point with density of states, 2 runs (6 atoms, 10×10×10 k-mesh, 18×18×18 k-mesh for the density of states, spin-polarised): 62 to 68 s each on 16 vCPUs (AMD EPYC).", "Of these, the runs added for the analysis of the shells (methods run: r²SCAN) used 18 vCPU-minutes.", "Of these, the runs added for the analysis of the Fermi level (methods run: r²SCAN) used 17 vCPU-minutes.", "A calculation may also rest on runs that weren't added for it."]}}